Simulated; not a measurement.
{"formula": "LaGaGe2O7", "space_group": "P2_1/c", "property": "Bader charges", "method": {"name": "r²SCAN, with Bader's analysis of the density", "program": "our DFT code", "known_error": "In our tests on over 100 crystals, our DFT code's and VASP's mean charges of an element differed by 0.01 e in the median, and by about 0.3 e at most, in perchlorates, where our DFT code's match a calculation with all the electrons."}, "notes": ["A Bader charge is not an oxidation state: in a salt it's usually smaller, and in an alloy it also counts how the atoms share the space.", "Our own script averages the atoms' charges, and gives any maximum of the density on a bond between two like atoms of a non-metal or metalloid to those atoms.", "The remaining notes are on the crystal's structure and ground state.", "The gap in r²SCAN is typically 20 to 30% too narrow, by our tests."], "structure": {"cell": {"a": 7.344, "b": 6.64, "c": 13.01, "beta": 117.52}, "sites": [["La", "4e", 0.2389, 0.1454, 0.4761], ["Ga", "4e", 0.216, 0.104, 0.7323], ["Ge", "4e", 0.21, 0.6566, 0.453], ["Ge", "4e", 0.2985, 0.5915, 0.7172], ["O", "4e", 0.0063, 0.668, 0.9168], ["O", "4e", 0.1584, 0.6838, 0.1856], ["O", "4e", 0.2017, 0.0498, 0.8682], ["O", "4e", 0.223, 0.1067, 0.2775], ["O", "4e", 0.2482, 0.5066, 0.5745], ["O", "4e", 0.4072, 0.6803, 0.9792], ["O", "4e", 0.4358, 0.1269, 0.6988]], "relaxed_in": "r²SCAN", "starting_structure": "a calculated one from the Materials Project"}, "values": {"mean_charges_e": {"La": 2.27, "Ga": 2.03, "Ge": 2.48, "O": -1.32}, "mean_basin_volumes_Å3": {"La": 17.5, "Ga": 8.0, "Ge": 7.8, "O": 14.2}}, "ground_state": {"method": "r²SCAN", "program": "our DFT code", "energy_above_hull_meV_per_atom": 4, "magnetic_order": "none"}, "run_times": {"this_property": ["Our DFT code, r²SCAN single point with Bader charges (44 atoms, 72 k-points): 39 s on 16 vCPUs (AMD EPYC)."]}}